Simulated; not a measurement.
{"formula": "LaMgPd2P2", "space_group": "P-3m1", "property": "electron–phonon coupling and superconductivity", "method": {"name": "Harmonic phonons and their coupling to the electrons by linear response in r²SCAN, without spin–orbit coupling, and then the isotropic Eliashberg equations, with an assumed μ* of 0.13, the conventional value (arXiv:cond-mat/9604124), which we take at the phonons' root mean square energy", "program": "dft", "known_error": "In our tests on 39 superconductors it gave 0.3 to 5.5 times the measured transition temperature, and typically 1.3 times, on 20 its λ was typically 1.5 times the value inferred from experiment, and a few metals that hardly superconduct, or don't, got transitions of up to 12 K."}, "notes": ["The mesh of phonons stands for a supercell 12 Å wide. The electrons' smearing of 0.4 eV, with which the phonons were calculated, can hide a weak charge-density wave. For the sums over the Fermi surface, the phonons and their coupling were interpolated onto a much denser mesh.", "Our own script gets the gap at 0 K, which is Δ and not 2Δ, from the isotropic transition by Mitrović's fit, the coherence length from that gap, and the penetration depth from λ and the plasma energy, as means over directions for a crystal without defects."], "caution": "Some of these results are doubtful; see the notes after them.", "structure": {"cell": {"a": 4.147, "c": 7.432}, "sites": [["La", "1a", 0, 0, 0], ["Mg", "1b", 0, 0, 0.5], ["Pd", "2d", "1/3", "2/3", 0.3047], ["P", "2d", "1/3", "2/3", 0.7386]], "relaxed_in": "r²SCAN", "starting_structure": "a calculated one from the Alexandria database"}, "values": {"electron_phonon_coupling_lambda": 0.69, "lambda_by_the_element_that_moves": {"La": 0.11, "Mg": 0.06, "Pd": 0.4, "P": 0.13}, "three_lowest_branches_share_of_lambda_percent": 58, "most_strongly_coupled_share_of_the_zone_that_gives_half_of_lambda_percent": 35, "superconducting_temperature_K": 2.1, "superconducting_temperature_at_other_mu_star_K": {"0.10": 2.8, "0.16": 1.4}, "superconducting_temperature_anisotropic_K": 2.8, "superconducting_temperature_by_mcmillans_formula_K": 2.5, "superconducting_temperature_by_allen_and_dynes_formula_K": 2.6, "superconducting_gap_meV": 0.32, "gap_spread_percent": 77, "london_penetration_depth_nm": 67, "coherence_length_nm": 200, "sommerfeld_coefficient_with_phonon_enhancement_mJ_per_K2_per_mol_of_formula_units": 9.2, "states_of_both_spins_at_fermi_level_per_eV_per_atom": 0.39, "plasma_energy_eV": 3.8, "root_mean_square_fermi_speed_1e6_m_per_s": 0.52, "coupling_weighted_logarithmic_mean_phonon_energy_meV": 8.2, "coupling_weighted_root_mean_square_phonon_energy_meV": 15, "lambda_times_mean_square_phonon_energy_meV2": 150, "phonon_energy_below_which_half_of_lambda_lies_meV": 7.2, "highest_phonon_energy_meV": 41}, "ground_state": {"method": "r²SCAN", "program": "dft", "energy_above_hull_meV_per_atom": 35, "magnetic_order": "none"}, "notes_on_the_results": {"notes": ["The density of states is averaged over much less than 0.1 eV, and a mean over that range differs from it.", "The anisotropic transition temperature is from equations that let the gap vary over the Fermi surface, and follow the density of states away from the Fermi level. At a quarter of that temperature, the middle 90% of the states at the Fermi level have gaps of 0.26 to 0.56 meV, a spread of 77% of their mean.", "With an eighth of the points on the mesh for the Fermi surface, λ comes out 2% higher, and the transition 0.1 K higher. The full mesh's density of states is within 3% of the converged one. The phonons' own mesh wasn't refined. At q = (0.5, 0, 0) and q = (0.5, 0, 0.5) in the reciprocal axes of the cell that is given, where a distortion would double the primitive cell, the phonons are merely interpolated, so an instability there could be missed."]}, "run_times": {"this_property": ["r²SCAN single point, 2 runs (6 atoms): 6 s (108 k-points) and 19 s (972 k-points) on 4 vCPUs (Intel Xeon).", "r²SCAN relaxation (6 atoms, 405 k-points, 3 steps): 14 s on 4 vCPUs (Intel Xeon).", "r²SCAN DFPT electron–phonon coupling with its ground state, Boltzmann resistivity and Eliashberg equations (6 atoms, 486 k-points, 18-point q-mesh, 9,216-point fine k- and q-mesh): 10 min on 60 vCPUs (Intel Xeon).", "Together these used 10 vCPU-hours."]}}